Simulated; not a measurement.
{"formula": "Sr2CoPdIn4", "space_group": "Amm2", "property": "orbital make-up of the electronic states", "method": {"name": "r²SCAN, with Löwdin's projections of the states", "program": "our DFT code", "known_error": "In our tests on 61 crystals, our DFT code and VASP agreed within 0.05 eV on a centre and 1 point on a share nine times in ten, but another choice of orbitals often changes a share by 10 to 60% of itself, and typically moves a centre by 0.1 eV, or by 0.3 for an early metal's d and 0.7 for a metal's p."}, "notes": ["Our DFT code projects the states on free atoms' orbitals, made orthogonal by Löwdin's method, and our own script averages over energy, so counts and shares are approximate.", "A shell's centre is the mean energy of the middle 80% of its filled states, over all its element's atoms, and its marks are the means around their 10% and 90% points. Its count includes its share of the bonds, so a formally empty shell has one too.", "Energies are from the Fermi level, and states are counted down to −12 eV, or −17 for In 5s and In 5p. A shell may have gaps between its marks, so its centre is a mean and needn't be a level. Weight in a distant band can pull a mark far out, and the centre too.", "Densities of states are of both spins, and are converged to about 5%, except beside narrow peaks and in dips. Those at the Fermi level are averaged over about 0.1 eV, so beside a steep edge they take in its tail.", "The rest of the states lies in shells that aren't named, such as most elements' outer s, or in no orbital, as between the atoms. Most metals' empty p shells aren't projected on, so their neighbours' counts and shares take in part of that weight.", "The empty d shell of Sr is projected on for the shares, and not for the counts.", "The d shell of Sr is wide enough to take in part of the neighbours' states, so its weight at the Fermi level can be too high.", "These states are calculated without spin–orbit coupling, which would split In 5p.", "The remaining notes are on the crystal's structure and ground state.", "r²SCAN puts the magnetic metals Cr, Fe and Co too low in energy beside many of their compounds, so one that has been made can seem unstable, most of all where that element is among its competing phases.", "r²SCAN can give a metal moments that are too large, or that the real one lacks, and can choose the wrong order."], "caution": "The crystal's structure or ground state is in some doubt; see the notes after the results.", "structure": {"cell": {"a": 7.901, "b": 4.432, "c": 11.304}, "sites": [["Sr", "2a", 0, 0, 0], ["Sr", "2b", 0.5, 0, 0.1124], ["Co", "2a", 0, 0, 0.28], ["Pd", "2b", 0.5, 0, 0.8358], ["In", "4c", 0.1919, 0, 0.7141], ["In", "4c", 0.3015, 0, 0.3975]], "relaxed_in": "r²SCAN", "starting_structure": "a calculated one from the Open Quantum Materials Database"}, "values": {"filled_shells": {"Co 3d": {"electrons_per_atom": 7.8, "centre_eV": -2.05, "lower_mark_eV": -3.3, "upper_mark_eV": -0.8}, "Pd 4d": {"electrons_per_atom": 9.4, "centre_eV": -3.16, "lower_mark_eV": -4.2, "upper_mark_eV": -2.1}, "In 5s": {"electrons_per_atom": 1.3, "centre_eV": -5.51, "lower_mark_eV": -7.8, "upper_mark_eV": -1.6}, "In 5p": {"electrons_per_atom": 2.4, "centre_eV": -2.41, "lower_mark_eV": -6.0, "upper_mark_eV": -0.4}}, "states_at_the_fermi_level_per_eV_per_atom": 0.44, "mean_states_per_eV_per_atom_in_ranges_from_the_fermi_level": {"−1.5 to 0 eV": 0.64, "−0.3 to 0 eV": 0.47, "0 to 0.3 eV": 0.45, "0 to 1.5 eV": 0.44}, "shares_at_the_fermi_level_percent": {"In 5p": 44, "Co 3d": 20, "Sr 4d": 20, "In 5s": 6, "Pd 4d": 4, "the rest": 7}, "states_at_the_fermi_level_per_eV_per_atom_of_its_element": {"Sr 4d": 0.34, "Co 3d": 0.69, "Pd 4d": 0.12, "In 5s": 0.056, "In 5p": 0.38}}, "ground_state": {"method": "r²SCAN", "program": "our DFT code", "energy_above_hull_meV_per_atom": 128, "magnetic_order": "antiferromagnetic", "kind_of_order_is_decided_in_this_method": false}, "notes_on_the_results": {"notes": ["Within 1.5 eV of the Fermi level the density of states, per eV and atom and averaged over about 0.1 eV, is highest (0.78) at −1.35 eV. Within 1.5 eV of the Fermi level it is lowest (0.30) at +1.25 eV.", "The remaining notes are on the crystal's structure and ground state.", "The magnetic order is undecided, since the lowest states are too close to rank with confidence."]}, "run_times": {"this_property": ["Our DFT code, r²SCAN single point with density of states, 2 runs (32 atoms, 72 k-points, 375-point k-mesh for the density of states, spin-polarised): 11 to 12 min each on 16 vCPUs (Intel Xeon).", "Of these, the runs added for the analysis of the shells (methods run: r²SCAN) used 3.0 vCPU-hours.", "Of these, the runs added for the analysis of the Fermi level (methods run: r²SCAN) used 3.2 vCPU-hours.", "A calculation may also rest on runs that weren't added for it."]}}